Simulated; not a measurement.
{"formula": "MgPtSbO6", "space_group": "P-31c", "property": "Bader charges", "method": {"name": "r²SCAN, with Bader's analysis of the density", "program": "our DFT code", "known_error": "In our tests on over 100 crystals, our DFT code's and VASP's mean charges of an element differed by 0.01 e in the median, and by about 0.3 e at most, in perchlorates, where our DFT code's match a calculation with all the electrons."}, "notes": ["A Bader charge is not an oxidation state: in a salt it's usually smaller, and in an alloy it also counts how the atoms share the space.", "Our own script averages the atoms' charges, and gives any maximum of the density on a bond between two like atoms of a non-metal or metalloid to those atoms.", "Electrons between the atoms, as in an electride, count as an atom's unless the density has a maximum there.", "The values leave out spin–orbit coupling.", "The remaining notes are on the crystal's structure and ground state.", "Without a U, r²SCAN can turn an insulating oxide or halide with moments into a metal.", "r²SCAN can give a metal moments that are too large, or that the real one lacks, and can choose the wrong order."], "values": {"mean_charges_e": {"Mg": 1.78, "Pt": 1.79, "Sb": 3.02, "O": -1.1}, "mean_basin_volumes_Å3": {"Mg": 5.0, "Pt": 11.8, "Sb": 9.1, "O": 12.7}}, "structure": {"cell": {"a": 5.17, "c": 8.816}, "sites": [["Mg", "2b", 0, 0, 0], ["Pt", "2c", "1/3", "2/3", 0.25], ["Sb", "2d", "2/3", "1/3", 0.25], ["O", "12i", 0.0019, 0.348, 0.131]], "relaxed_in": "r²SCAN", "starting_structure": "a calculated one from the Alexandria database"}, "ground_state": {"method": "r²SCAN", "program": "our DFT code", "energy_above_hull_meV_per_atom": 85, "magnetic_order": "ferromagnetic"}, "notes_on_the_results": {"notes": ["The remaining notes are on the crystal's structure and ground state.", "Spin–orbit coupling takes the ground state's density of states at the Fermi level from 0.31 to 0.49 per eV per atom.", "Spin–orbit coupling takes the ground state's largest spin moment from 0.24 to 0.16 μB."]}, "run_times": {"this_property": ["Our DFT code, r²SCAN single point with Bader charges (18 atoms, 432 k-points, spin-polarised): 57 s on 16 vCPUs (AMD EPYC)."]}}